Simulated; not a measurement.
{"formula": "TiSnO4", "space_group": "I4_1md", "property": "point defect", "of": {"defect": "interstitial Sn"}, "method": {"name": "DD-RSH-CAM supercell at one k-point, with the atoms held where r²SCAN left them after a search in PBEsol, and corrected for its size", "program": "VASP 6.6.1, with our DFT code for the band gap and the permittivities, and pydefect 0.10.1 for the correction", "known_error": "This sort of defect wasn't checked systematically, but donors' levels deeper than 0.1 eV were 0.4 eV from measured ones on average, and anion vacancies' 0.2 eV."}, "notes": ["Charges from +4 to 0 were calculated, in a supercell of 96 atoms whose images lie 11.2 Å apart. There, at one mean-value k-point, away from Γ, VASP relaxed 18 defect structures with PBEsol, and then, with r²SCAN, the best at each charge that the defect held. A relaxation stops, often at its first step in the second functional, once it is predicted to gain under 4 meV more in the first or 8 meV in the second, and that gain is counted. One that runs out of steps may have up to 50 meV left. The size correction (after Kumagai and Oba) uses a static permittivity of 26 to 137 by axis.", "VASP then ran DD-RSH-CAM on three of the defect's structures and on the perfect cell, with the atoms held. Those are the states that were stable in r²SCAN or might become so, and the hybrid hasn't tested any other charge. The valence-band top is the perfect cell's highest level, moved by r²SCAN's step from its k-point to the true top, and the gap of 4.5 eV is DD-RSH-CAM's by our DFT code. These values leave out spin–orbit coupling, which hardly changes the ground state's gap. DD-RSH-CAM's share of exact exchange falls from 100% at short range to 19% at long range, which is the inverse of the crystal's electronic permittivity, and is half way between at 0.3 Å. Where a band edge is made of d levels whose shell isn't full, DD-RSH-CAM's gap can be far too wide: by 1 to 3 eV in the monoxides from MnO to NiO (Liu et al., 2020, J. Phys.: Condens. Matter 32, 015502). In our tests it is 0.7 eV too wide in TiO₂, whose shell is empty, and in LiCoO₂, whose cobalt has no moment, it is 6.5 eV where HSE06 gives 4.2.", "Each charge's spin was chosen at a k-point that splits degenerate levels, and in PBEsol unless another came close there, so a higher one may be the true one. Only its likeliest places were calculated, so a lower one may have been missed. Only the nearest neighbours are listed, so longer bonds may be left out.", "The remaining notes are on the crystal's structure and ground state.", "The gap in r²SCAN is typically 20 to 30% too narrow, by our tests."], "caution": "Some of these results are doubtful; see the notes after them.", "structure": {"cell": {"a": 6.618, "c": 6.177}, "sites": [["Ti", "4a", 0, 0, 0], ["Sn", "4a", 0, 0, 0.4978], ["O", "8b", 0, 0.1932, 0.7589], ["O", "8b", 0, 0.1965, 0.2363]], "relaxed_in": "r²SCAN", "starting_structure": "a calculated one from the Alexandria database"}, "values": {"host_band_gap_eV": 4.55, "stable_charges": null, "transition_levels": [{"charges": "+4/+3", "above_valence_band_eV": 3.46, "below_conduction_band_eV": 1.08}, {"charges": "+3/+2", "above_valence_band_eV": null, "below_conduction_band_eV": null}, {"charges": "+2/+1", "above_valence_band_eV": null, "below_conduction_band_eV": null}, {"charges": "+1/0", "above_valence_band_eV": null, "below_conduction_band_eV": null}]}, "ground_state": {"method": "r²SCAN", "program": "our DFT code", "energy_above_hull_meV_per_atom": 49, "magnetic_order": "none"}, "notes_on_the_results": {"notes": ["As the Fermi level rises through the gap, the defect's charge seems to go from +4 to +3, then +2, then +1, then 0. (+4/+3) lies 3.46 eV above the valence-band top and 1.08 eV below the conduction-band bottom. (+3/+2) isn't settled: at a charge of +2, a further electron may well be held like the one before it, but this method can't show by how much. (+2/+1) isn't settled: at a charge of +2, a further electron may well be held like the one before it, but this method can't show by how much. (+1/0) isn't settled: at a charge of +1, a further electron may well be held like the one before it, but this method can't show by how much. It isn't known whether the defect can turn negative.", "Counting from the valence-band top, the study from r²SCAN's energies, in HSE06's gap of 3.4 eV, has (+4/+3) at 3.18 eV; (+3/+2) not settled; (+2/+1) not settled; (+1/0) not settled. That puts (+4/+3) 0.25 eV below HSE06's conduction-band bottom. That study's energy at a charge of +3 isn't plain r²SCAN's, whose self-interaction tends to spread a carrier. The trapped electron's energy is taken from its orbital, as calculated in the same structure without that carrier. Not all of that study's levels are settled.", "At a charge of +3, with one unpaired electron and 92% of the atoms' spin on one Ti, it has 6 O at 1.95 to 2.11 Å. At a charge of +4, it has 6 O at 1.95 to 2.10 Å.", "At a charge of +3, DD-RSH-CAM leaves a force of 1.0 eV/Å, net of any in the perfect cell, on an atom, so that state might gain up to some tenths of an eV by relaxing.", "These further numbers aren't settled. By DD-RSH-CAM's own states, at +4, +3 and +2, (+3/+2) lies 0.11 eV inside the conduction band.", "The remaining notes are on the crystal's structure and ground state.", "Another structure of this formula, one from the Materials Project in space group Cmmm, lies 24 meV per atom below the crystal."]}, "run_times": {"this_property": ["Our DFT code, r²SCAN DFPT permittivity and Born charges with their ground state (12 atoms, 5×5×5 k-mesh, further k-points of its own for the field's response): 9 s on 16 vCPUs (AMD EPYC).", "Our DFT code, RPA@r²SCAN dielectric matrix at one q-point with its ground state (12 atoms, 4 k-points, 1,214 empty bands, 150 eV screening cutoff): 29 s on 16 vCPUs (AMD EPYC).", "Our DFT code, DD-RSH-CAM single point (12 atoms, 4×4×4 k-mesh): 24 s on 16 vCPUs (AMD EPYC).", "Our DFT code, r²SCAN single point (12 atoms, 4×4×4 k-mesh): 8 s on 4 vCPUs (AMD EPYC).", "Our DFT code, HSE06 single point (12 atoms, 4×4×4 k-mesh): 14 s on 16 vCPUs (AMD EPYC).", "Our DFT code, r²SCAN single point with band energies (12 atoms, 5×5×5 k-mesh, bands at 4 k-points): 9 s on 4 vCPUs (AMD EPYC).", "Our DFT code, r²SCAN DFPT Γ-point phonons, permittivity and Born charges with their ground state (12 atoms, 5×5×5 k-mesh, further k-points of its own for the field's response): 26 s on 16 vCPUs (AMD EPYC).", "Our DFT code, r²SCAN DFPT Γ-point phonons with their ground state (12 atoms, 8×8×8 k-mesh): 53 s on 16 vCPUs (AMD EPYC).", "pydefect, finite-size charge corrections, 26 runs: 2 to 3 s each on 4 vCPUs, summing to 58 s.", "Its runs, timed or not, include those on the perfect crystal, and the semilocal search for the defect's structures."]}}